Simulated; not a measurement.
{"formula": "ZnS", "space_group": "P6_3mc", "property": "quasiparticle band gap", "method": {"name": "G₀W₀ from r²SCAN, without phonons or spin–orbit coupling, but for the values that name the coupling", "program": "dft", "known_error": "In our tests on 44 semiconductors without heavy atoms, none an oxide, G₀W₀ from r²SCAN missed the measured band gap by 0.15 eV on average, and was more often too wide."}, "notes": ["For the gap with spin–orbit coupling, each band edge is moved as the coupling moves it in r²SCAN.", "Excitons absorb light below this gap: by some tens of meV in a covalent semiconductor, by up to several tenths of an eV in an oxide, and by 1 to 4 eV where molecular ions or separate groups, such as NO₂⁻ or VO₄³⁻, hold them.", "The DFT code gives the quasiparticle levels, and our own scripts extrapolate them in plane waves and k-points and interpolate them onto a denser mesh of k-points."], "structure": {"cell": {"a": 3.809, "c": 12.466}, "sites": [["Zn", "2a", 0, 0, 0], ["Zn", "2b", "1/3", "2/3", 0.2499], ["S", "2a", 0, 0, 0.1871], ["S", "2b", "1/3", "2/3", 0.4375]], "relaxed_in": "r²SCAN", "starting_structure": "a measured one from the Crystallography Open Database"}, "values": {"band_gap_eV": 3.71, "gap_type": "direct", "valence_top_at": "Γ", "conduction_bottom_at": "Γ", "least_direct_gap_eV": 3.71, "numerical_error_eV": 0.06, "quasiparticle_weight_at_valence_top": 0.78, "quasiparticle_weight_at_conduction_bottom": 0.82, "gap_between_the_same_states_in_r²SCAN_eV": 2.74, "gap_between_the_same_states_with_bare_exchange_eV": 10.1, "band_gap_with_spin_orbit_eV": 3.7, "least_direct_gap_with_spin_orbit_eV": 3.7}, "measured": ["Measured: band gap 3.85 eV (4H)."], "ground_state": {"method": "r²SCAN", "program": "dft", "energy_above_hull_meV_per_atom": 0, "band_gap_eV": 2.74, "magnetic_order": "none"}, "notes_on_the_results": {"notes": ["On 54 k-points, with the screening and the empty bands cut off at 100 eV, G₀W₀'s gap is an unconverged 3.67 eV. Extrapolating the mesh, from 32 and 54 points, changes that by +0.02 eV. Extrapolating the basis, by runs with harder PAW files and cutoffs of up to 260 eV on a coarser mesh, and by a remainder that is fitted to higher cutoffs in small cells, changes it by +0.02 eV. The numerical error is about ±0.06 eV, mostly from the basis.", "Spin–orbit coupling changes r²SCAN's gap by under 0.02 eV."]}, "run_times": {"this_property": ["G₀W₀@r²SCAN quasiparticle energies with their ground state, 6 runs (8 atoms): from 5 s (4 k-points, 392 bands, 100 eV screening cutoff) to 60 s (54 k-points, 392 bands, 100 eV screening cutoff) on 4 vCPUs, summing to 2.5 min.", "r²SCAN single point with band energies (8 atoms, 72 k-points, bands at 14 k-points): 8 s on 4 vCPUs (AMD EPYC).", "r²SCAN+SOC single point with band energies (8 atoms, 72 k-points, with a search for the band edges over many further k-points): 9 s on 16 vCPUs (AMD EPYC).", "Together these used 13 vCPU-minutes."]}}